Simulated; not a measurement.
{"formula": "In6WO12", "space_group": "R-3", "property": "point defect", "of": {"defect": "C on O's site", "site": ["O", "18f", 0.0167, 0.1766, 0.8813]}, "method": {"name": "r²SCAN supercell at one k-point, searched from several starting structures in PBEsol, relaxed in VASP, given its energies by single points in our DFT code, corrected for its size, and set against HSE06's band edges, with VASP's changes of energy in a larger supercell of 152 atoms", "program": "VASP 6.6.1 for the supercells' structures, with our DFT code for their energies, our DFT code for the band edges and the permittivity, and pydefect 0.10.1 for the correction", "known_error": "Twenty-four acceptors' levels were 0.26 eV from measured ones on average, and mostly too deep; formation energies were 0.5 eV off for Schottky and Frenkel pairs, nearly all in halides, and a like calculation of neutral oxygen vacancies was 0.8 eV off; those tests had no larger supercell, with which 21 acceptors' error fell from 0.22 to 0.16 eV. All those tests but the oxygen vacancies' had VASP's energies for the supercells, and not our DFT code's. The cells weren't relaxed again in our DFT code, which would usually change the energies only slightly."}, "notes": ["The remaining notes are on the crystal's structure and ground state.", "The gap in r²SCAN is typically 20 to 30% too narrow, by our tests."], "caution": "Some of these results are doubtful; see the notes after them.", "values": {"host_band_gap_eV": 3.7, "stable_charges": [4, 3], "further_charges_may_be_stable": true, "transition_levels": [{"charges": "+4/+3", "above_valence_band_eV": null, "below_conduction_band_eV": null}], "formation_energy_with_fermi_level_at_valence_band_top_eV": {"+4": -7.7, "+3": null}, "formation_energy_with_fermi_level_in_mid_gap_eV": null, "growth_for_these_energies": {"favours_the_defect": "most", "chemical_potentials_from_elements_at_0_K_eV": {"C": 0.0, "O": -2.36}, "in_equilibrium_with": ["the phases into which the crystal would decompose, in its place", "elemental C", "solid In₂O₃ from the Materials Project", "solid In₂WO₆ (structure by analogy)", "solid W₉O₂₆ (structure by analogy)"]}, "unpaired_electrons": {"+4": 0, "+3": 1}}, "structure": {"cell": {"a": 9.517, "c": 8.951}, "sites": [["In", "18f", 0.0331, 0.2492, 0.6442], ["W", "3a", 0, 0, 0], ["O", "18f", 0.0167, 0.1766, 0.8813], ["O", "18f", 0.0193, 0.2186, 0.3945]], "relaxed_in": "r²SCAN", "starting_structure": "a measured one from the Crystallography Open Database"}, "ground_state": {"method": "r²SCAN", "program": "our DFT code", "energy_above_hull_meV_per_atom": 7, "magnetic_order": "none"}, "notes_on_the_results": {"notes": ["Charges from +4 to −2 were calculated, in a supercell of 76 atoms whose images lie 9.5 Å apart. There, at one mean-value k-point, away from Γ, VASP relaxed 107 defect structures with PBEsol, and then, with r²SCAN, the best at each charge that the defect held. A relaxation stops, often at its first step in the second functional, once it is predicted to gain under 4 meV more in the first or 8 meV in the second, and that gain is counted. One that runs out of steps may have up to 50 meV left. The size correction (after Kumagai and Oba) uses a static permittivity of 18 to 45 by axis. Each of two sites of O had its own search through the charges. The numbers here are for the site O1, on which the defect costs least in r²SCAN, to within 0.05 eV, at a charge of +3.", "Aligned by the mean electrostatic potential, HSE06's valence-band top lies 0.75 eV below r²SCAN's, and its conduction-band bottom 0.24 eV above r²SCAN's, whose gap is 2.71 eV with the supercell's settings. These values leave out spin–orbit coupling, which hardly changes the ground state's gap. Unless it is said below, a deep level stays put while those edges move, so its depth changes by that edge's shift.", "The formation energies and levels are from single points in our DFT code with r²SCAN, at the same k-point, on the structures that VASP relaxed: the perfect cell's and the defect's at charges of +4, +3, +2, +1, 0, −1 and −2, and also as the trapped electron distorts it. The elements' energies are our DFT code's too, as the chemical potentials are. The structures, the spins, the orbitals that decide which states count, the changes in the larger supercell and the relaxation that follows a capture are VASP's. So are r²SCAN's own gap and band edges above. Any other structure's energy is VASP's, plus the two codes' difference at the nearest of those charges.", "With r²SCAN, VASP also relaxed the states that are stable or nearly so in a larger supercell, of 152 atoms whose images lie 12.5 Å apart, and corrected them likewise. That changed their energies by +0.36 eV at +4, +0.16 eV at +3 with the electron trapped, +0.03 eV at +2, 0.00 eV at +1, +0.05 eV at 0, +0.08 eV at −1 and +0.21 eV at −2. The results include those changes, while the structures, the relaxation that follows a capture and any other state's energy are the first cell's. Counting from the valence-band top, the first cell alone gave (+4/+3) at 3.11 eV; (+3/−2) at 3.11 eV. Not all of that is settled. A still larger cell might move (+4/+3) and the formation energy by up to as much again, either way.", "At a charge of −2, it has 1 W at 1.84 Å and 2 In at 2.17 to 2.28 Å, where O had 1 W at 1.93 Å and 2 In at 2.21 to 2.29 Å. At a charge of +4, it has 2 O at 1.28 Å and 1 W at 2.09 Å, where O had 1 W at 1.93 Å and 2 In at 2.21 to 2.29 Å (of which 2 In are now 2.98 to 4.28 Å away), and lies 1.7 Å off the site, and one O atom has moved 1.1 Å towards the defect's site. At a charge of +3 the defect has the localised electron. 44% of its orbital is on one W, with 10% on one C and 24% in all on three O nearby. The W's 5 bonds to O, of 1.81 to 2.33 Å, change by between −0.04 and +0.12 Å.", "At a charge of 0 it or the atoms near it can rearrange, but the best such structure that was found misses being stable by 0.36 eV where it comes nearest: it has 1 O at 1.44 Å, 1 W at 1.90 Å and 2 In at 2.27 to 2.47 Å, where O had 1 W at 1.93 Å and 2 In at 2.21 to 2.29 Å, and lies 0.7 Å off the site, and one O atom has moved 0.9 Å towards the defect's site.", "These energies put the crystal 7 meV per atom above its competing phases of other formulas, which is within the functional's error, so it is taken as level with them, which narrows the chemical potentials' range or fixes them.", "The following capture's numbers are only for information, and aren't settled, since the energy of one of its two charges isn't. At a charge of −2 the defect can capture a hole from the valence-band top, which frees 2.69 eV. The atoms then move, by 3.1 amu^½ Å in mass-weighted distance, and give 0.95 eV to phonons, so the emission peaks at 1.74 eV. Of that relaxation, 0.31 eV is the correction for the cell's size, mostly for the ions' polarisation beyond it. The motion and its forces are only those within the cell. By the forces that set off that motion, the phonons' mean energy is 58 meV, and so the Huang–Rhys factor is 16. That makes the band 0.55 eV wide at half its height in the cold, and 0.62 eV at 300 K. The two states' parabolas cross 0.79 eV up, which is the classical barrier to capture without light. Any error in HSE06's gap passes into these energies. This capture is at the level (−1/−2), 2.69 eV above the valence-band top and 1.01 eV below the conduction-band bottom. That isn't among the levels above, since the state at a charge of −1 misses being stable by 0.43 eV where it comes nearest. In that state, with one unpaired electron and 49% of the atoms' spin on one C, it has 1 W at 1.92 Å and 2 In at 2.18 to 2.30 Å, where O had 1 W at 1.93 Å and 2 In at 2.21 to 2.29 Å.", "The levels on the other site are only for information, and are from r²SCAN's energies in the first supercell, counted from HSE06's valence-band top. On O2 it costs 0.14 eV more in mid-gap, and has (+4/−2) at 3.15 eV.", "At a charge of +3 the electron is loosely trapped. In our tests such ones came out up to 1.1 eV deeper than in HSE06, so that charge's energy and levels aren't settled. Whether a charge more negative than +3 is stable isn't known, since that turns on an energy that this method can't give.", "These numbers aren't settled, and are only for information. With the Fermi level at the valence-band top, the formation energy came out at −4.80 eV at a charge of +3, −1.29 eV at +2, 1.87 eV at +1, 4.93 eV at 0, 8.12 eV at −1 and 10.81 eV at −2. A localised carrier's energy is from an orbital of the distorted cell without it, and moves with its band edge from r²SCAN to HSE06. Counted from the valence-band top, the runs put the level (+4/+3) at 2.90 eV and the level (+3/−2) at 3.12 eV. In mid-gap the formation energy came out at −0.30 eV.", "O₂ is taken as no richer than at 1000 K and 1 bar, and all else is at 0 K. With the Fermi level less than 1.93 eV above the valence-band top its energy is below zero, so it would form until it had pushed the Fermi level back.", "No charge more positive than +4 was calculated, though it may reach one, so a level may be missing, and the formation energy too high. Only the nearest neighbours are listed, so longer bonds may be left out. An element's sites are numbered in the order in which the structure lists them. In such a compound of W, HSE06's gap may be too wide as well as too narrow, and the levels' depths err with it. The edges' error also passes into the formation energies of charged states, and of those with a shallow or localised carrier."]}, "run_times": {"this_property": ["Our DFT code, r²SCAN single point, 10 runs: from 5 s (19 atoms, 54 k-points) to 1.9 min (76 atoms, 1 k-point, spin-polarised, charged cell) on 4 vCPUs (Intel Xeon), summing to 11 min.", "Our DFT code, HSE06 single point with band energies (19 atoms, 54 k-points, bands at 2 k-points): 58 s on 16 vCPUs (AMD EPYC).", "Our DFT code, r²SCAN single point with band energies, 2 runs (19 atoms, 100 k-points): 14 s (bands at 4 k-points) and 46 s (bands at 14 k-points) on 4 vCPUs (Intel Xeon).", "Our DFT code, r²SCAN DFPT Γ-point phonons, permittivity and Born charges with their ground state (19 atoms, 81 k-points, further k-points of its own for the field's response): 52 s on 16 vCPUs (AMD EPYC).", "pydefect, finite-size charge corrections, 111 runs: 2 to 5 s each on 4 vCPUs, summing to 5.0 min.", "Its runs, timed or not, include those on the perfect crystal, and any on an element, but not those behind its hull of competing phases."]}}